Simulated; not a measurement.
{"formula": "ZrNi4Cu", "space_group": "F-43m", "property": "relaxed structure and formation energy", "method": {"name": "r²SCAN", "program": "dft", "known_error": "On alloys and other crystals with few anions or none in our tests, it missed measured formation enthalpies by 0.05 eV per atom and volumes by 1.5% on average. Its competing phases and elements may have used one too. Put on one zero, their energies agreed within 0.13 meV per atom in nine of ten, but about one magnetic run in fifty ended in another state."}, "notes": ["A learned potential took the relaxation's first steps, and DFT finished it. No distortion of lower symmetry was looked for, except any that an order of spins or orbitals brings, so the crystal may be unstable against one.", "The hull is built from a list of measured and predicted phases of these elements, in the same method. Most of those were relaxed by a learned potential and then loosely by DFT, which in a few left the potential's cell as it was.", "In our tests the cohesive energies of 22 transition metals missed by 0.4 eV per atom on average, and a compound carries its elements' errors in proportion.", "The states at the Fermi level are averaged over about 0.1 eV.", "The formation energy is relative to ω-Zr (lower in r²SCAN than its usual form), ferromagnetic fcc Ni and fcc Cu.", "Our list of phases has no other structure of this formula, so none was compared."], "structure": {"cell": {"a": 6.667}, "sites": [["Zr", "4a", 0, 0, 0], ["Ni", "16e", 0.6239, 0.6239, 0.6239], ["Cu", "4c", 0.25, 0.25, 0.25]], "relaxed_in": "r²SCAN", "before_relaxation": {"source": "a calculated one from the Open Quantum Materials Database", "space_group": "F-43m", "cell": {"a": 6.72}, "sites": [["Zr", "4a", 0, 0, 0], ["Ni", "16e", 0.6241, 0.6241, 0.6241], ["Cu", "4c", 0.25, 0.25, 0.25]]}}, "values": {"formation_energy_eV_per_atom": -0.34, "energy_above_hull_meV_per_atom": 0, "cohesive_energy_eV_per_atom": 5.04, "band_gap_eV": 0.0, "states_at_fermi_level_per_eV_per_atom": 0.59, "unenhanced_sommerfeld_coefficient_mJ_per_K2_per_mol_of_atoms": 1.38, "density_g_per_cm3": 8.73, "volume_Å3_per_atom": 12.35, "magnetic_order": "none", "dimensions_of_bonding": 3, "is_polar": false, "nearest_neighbours_Å": {"Ni–Ni": 2.34, "Ni–Cu": 2.76, "Zr–Ni": 2.77}, "neighbours": {"Zr": "12 Ni at 2.77 Å and 4 Cu at 2.89 Å", "Ni": "6 Ni (3 at 2.34 and 3 at 2.38 Å), 3 Cu at 2.76 Å and 3 Zr at 2.77 Å [icosahedron]", "Cu": "12 Ni at 2.76 Å and 4 Zr at 2.89 Å"}, "lowest_mixture_of_other_formulas": [{"formula": "Zr2Ni7", "space_group": "C2/m", "share_of_atoms": 0.5, "formation_energy_eV_per_atom": -0.402, "structure_is_from": "the Materials Project"}, {"formula": "ZrNi5", "space_group": "F-43m", "share_of_atoms": 0.333, "formation_energy_eV_per_atom": -0.302, "structure_is_from": "the Materials Project"}, {"formula": "Cu", "share_of_atoms": 0.167}], "energy_above_that_mixture_meV_per_atom": -38}, "notes_on_the_results": {"notes": ["The relaxed crystal is itself among the listed phases, one from OQMD.", "Weak moments appear on a coarse mesh of k-points, but not on the finest."]}, "run_times": {"relaxation_and_ground_state": ["The learned potential PET-OMat, first guess at the structure, which DFT may not use (6 atoms): 8 s on 4 vCPUs (Intel Xeon).", "r²SCAN single point, 14 runs: from 6 s (6 atoms, 5×5×5 k-mesh, spin-polarised) to 51 s (12 atoms, 256 k-points, spin-polarised, light settings) on 4 vCPUs (AMD EPYC), summing to 4.7 min.", "r²SCAN relaxation (6 atoms, 8×8×8 k-mesh, spin-polarised, 5 steps): 17 s on 4 vCPUs (AMD EPYC).", "r²SCAN single point with band energies (6 atoms, 9×9×9 k-mesh, bands at 108 k-points): 11 s on 4 vCPUs (AMD EPYC).", "Together these used 21 vCPU-minutes."]}}